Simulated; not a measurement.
{"material": "amorphous SiO₂/largely crystalline HfO₂ with an oxide layer of 50% B and 50% Lu", "family": "dipole layers between amorphous silica and largely crystalline hafnia", "design": {"dopant": "B", "codopant": "Lu", "share": 50}, "added_cations_1e14_per_cm2": {"B": 3.63, "Lu": 3.63}, "method": "Learned potentials made this structure. NEP89 quenched the two films, and PET-MAD relaxed them, and then, with every mass set to 25 u, melted the middle of the stack at 5000 K, held it at 3200 K for 4.5 ps, cooled it to 1400 K in 9 ps and then to 100 K, and relaxed it. r²SCAN at 500 eV (PAW, Γ point, dipole correction) then relaxed it for up to 12 steps, towards 0.12 eV/Å. Atoms tagged 0 stayed where the potentials put them, and those tagged 2 moved as one body. The undoped stacks' and crystalline oxides' values were calculated beforehand in the DFT code, with the same PAW files. A threshold shift is the vacuum step of a blank, which is the same stack with a layer of HfO₂, less this stack's.", "check_against_measurements": "This method missed its check: for six elements, differences between mean shifts were 0.32 V off, where 0.25 was allowed and predicting no change gives 0.44. That supports a large change's direction, and not its size. The other quantities are unchecked. No measured shift was compared for B. No measured shift was compared for Lu.", "limits": "There is no silicon channel, gate metal or fixed charge, and the layer was put at the interface by hand. The potentials have no explicit long-range electrostatics. PET-MAD's energies favour large dipoles more than r²SCAN's do, so it probably exaggerates differences between layers. The slab's free faces can set its gap. The melt's height is fixed by an assumed volume for each oxide, which the added thickness mostly repeats.", "note": "This is one small glass. Its step scatters from glass to glass by 0.6 to 1.2 V, depending on the layer, so only the mean of many is a prediction. A state's shares are as the DFT code divides it among the atoms, and another division would give other shares.", "zero_of_the_shifts": "The blank only adds HfO₂ to HfO₂, which should shift nothing, yet its vacuum step lies 0.26 ± 0.05 V from that of the stack with no layer, for an unknown cause. So the zero of these shifts is unsure by about that much, and those from the blank were mostly more negative than the measured ones. This layer's mean shift is negative from the blank and positive from the stack with no layer, so the calculation doesn't show which way it moves a threshold.", "threshold_shift_of_all_cells_V": {"mean": -0.141, "standard_error": 0.079, "cells": 125, "mean_from_the_stack_with_no_layer": 0.133}, "r2SCAN": {"vacuum_step_hafnia_less_silica_eV": 0.445, "slab_gap_eV": 4.457, "highest_filled_state_shares": {"Si": 0.0, "O": 0.96, "Hf": 0.04, "B": 0.0, "Lu": 0.0}, "lowest_empty_state_shares": {"Si": 0.02, "O": 0.47, "Hf": 0.48, "B": 0.01, "Lu": 0.02}, "threshold_shift_V": -0.841, "largest_force_left_eV_per_angstrom": 0.102, "dopants": {"B": {"effective_coordination_number": 3.22, "oxygen_bond_angstrom": 1.4, "share_of_its_oxygens_on_Si": 0.0, "share_of_its_oxygens_on_Hf": 0.85}, "Lu": {"effective_coordination_number": 5.39, "oxygen_bond_angstrom": 2.208, "share_of_its_oxygens_on_Si": 0.45, "share_of_its_oxygens_on_Hf": 0.6}}, "Si_O_Si_bridges": 43, "oxygens_on_one_Si": 10, "O_O_bonds": 0}, "structure_from_the_learned_potentials": {"cell_angstrom": [10.5, 10.5, 30.0], "elements": "Si O O Si Si Si Si O O Si Si O Si O O O O O O Si O O Si O O O O Si O Si O Si O O O O O O Si O O O Si O Si O Si Si O Si O Si Si O O Si O O O O O O O Si O Si O O O O O O O O O O Hf O O O O O O Hf Hf O Hf Hf Hf Hf O Hf O O Hf Hf Hf O O O O O O Hf Hf O O O O O O O Hf O O Hf O O O O O Hf O Hf O O O O O O O Hf O Hf O Hf Hf O O O Hf O Hf Hf B B O O Lu O O O Lu O O O O O B Lu B O Lu O", "tags": "11100111110010101000110110011010100010101011100001110010100110110111010111121121121111111211121121112122112111212211122121112212122112112111221111111111111111111111", "positions_angstrom": [[10.457, 1.052, 13.04], [4.346, 4.804, 10.777], [3.864, 7.366, 10.471], [3.596, 3.694, 6.732], [5.059, 10.08, 8.552], [3.212, 7.969, 13.619], [8.21, 6.132, 13.532], [9.493, 10.418, 12.361], [9.412, 2.343, 13.102], [3.419, 6.039, 11.264], [6.963, 6.134, 8.32], [6.933, 4.547, 8.61], [9.752, 9.476, 10.999], [4.485, 0.013, 5.342], [3.572, 9.057, 12.452], [4.47, 0.942, 7.856], [1.298, 1.328, 12.182], [0.477, 1.61, 7.999], [4.698, 9.013, 7.404], [1.615, 8.083, 7.191], [3.67, 6.439, 12.888], [10.246, 5.848, 9.454], [4.222, 6.594, 6.685], [10.367, 4.18, 11.461], [8.002, 3.351, 10.894], [10.227, 4.294, 7.342], [6.672, 10.283, 8.719], [4.435, 8.733, 11.129], [2.096, 3.646, 12.918], [5.058, 1.201, 6.339], [8.198, 4.553, 13.124], [3.952, 9.093, 5.941], [10.174, 0.021, 9.852], [4.401, 7.62, 5.404], [2.312, 8.982, 5.982], [0.42, 6.954, 7.119], [0.162, 8.351, 11.63], [8.428, 6.353, 7.617], [4.256, 3.423, 9.87], [5.656, 6.439, 7.428], [7.93, 6.932, 12.16], [4.059, 3.789, 8.28], [2.652, 2.264, 12.227], [3.208, 2.49, 10.708], [7.168, 3.222, 9.518], [4.502, 2.638, 5.888], [7.608, 0.792, 7.82], [0.862, 3.185, 7.816], [8.03, 2.126, 8.691], [7.278, 7.812, 10.981], [7.245, 0.322, 19.135], [0.73, 4.869, 10.287], [9.959, 5.845, 7.858], [2.048, 3.235, 6.716], [8.316, 8.925, 10.512], [10.395, 0.1, 8.253], [6.851, 6.933, 9.708], [1.39, 3.783, 9.243], [3.802, 5.15, 6.084], [4.359, 9.853, 9.977], [3.819, 1.708, 13.194], [8.996, 0.065, 7.391], [3.693, 0.572, 15.967], [2.125, 3.869, 14.548], [0.916, 9.347, 7.992], [9.019, 3.613, 12.098], [5.702, 2.694, 9.954], [5.96, 8.505, 11.601], [6.688, 1.162, 6.504], [1.885, 5.729, 10.977], [2.917, 7.122, 7.6], [5.147, 6.266, 16.506], [6.5, 8.35, 20.779], [4.168, 2.541, 20.418], [1.475, 3.856, 20.087], [6.876, 0.291, 24.658], [4.69, 2.137, 14.932], [7.954, 0.613, 16.296], [8.806, 6.068, 23.018], [3.896, 5.108, 19.973], [4.815, 2.236, 17.259], [10.07, 4.027, 22.277], [3.619, 4.698, 17.519], [4.93, 3.592, 18.856], [9.839, 7.157, 18.847], [5.426, 8.178, 18.5], [1.471, 0.735, 16.189], [5.286, 6.748, 20.15], [0.203, 2.468, 21.122], [5.403, 5.868, 23.528], [9.237, 5.444, 20.004], [5.745, 2.386, 21.759], [3.224, 6.981, 17.699], [3.716, 9.459, 23.486], [2.146, 10.296, 19.151], [10.462, 5.96, 21.666], [7.742, 7.646, 22.312], [6.606, 3.105, 19.933], [1.737, 8.128, 14.128], [4.39, 10.464, 18.169], [6.788, 4.869, 24.502], [7.947, 2.936, 17.429], [0.508, 7.568, 22.782], [5.636, 9.91, 23.468], [2.03, 5.38, 18.888], [9.228, 7.747, 20.834], [7.55, 2.734, 22.568], [6.359, 6.056, 21.73], [0.04, 0.716, 17.51], [3.812, 7.515, 21.215], [2.128, 2.531, 22.403], [2.579, 1.459, 17.907], [2.88, 0.602, 22.23], [6.201, 7.938, 23.638], [0.486, 9.264, 19.702], [5.716, 9.883, 19.779], [6.129, 9.464, 16.221], [6.521, 0.323, 21.85], [4.762, 4.154, 22.504], [2.199, 9.45, 17.174], [3.649, 6.599, 24.03], [2.981, 4.07, 21.598], [7.069, 6.44, 14.633], [8.696, 1.188, 18.16], [8.684, 9.325, 22.929], [10.028, 0.859, 22.373], [9.466, 3.995, 15.503], [9.04, 2.455, 24.607], [1.047, 6.753, 19.897], [1.976, 5.694, 21.995], [4.596, 1.345, 23.054], [8.042, 4.309, 18.914], [1.664, 2.517, 15.306], [8.318, 0.983, 23.488], [3.738, 10.226, 20.588], [10.355, 9.354, 21.686], [8.442, 4.11, 23.703], [9.327, 2.528, 19.647], [0.444, 5.294, 17.799], [6.292, 0.909, 14.772], [2.599, 7.726, 22.786], [1.594, 9.658, 22.534], [4.096, 8.827, 16.818], [10.285, 5.625, 15.934], [6.785, 0.092, 15.778], [9.42, 8.483, 16.681], [8.679, 8.668, 17.86], [3.714, 3.982, 14.86], [5.134, 5.514, 14.529], [0.046, 7.704, 16.854], [6.14, 3.601, 14.815], [8.471, 6.012, 17.54], [10.315, 8.584, 13.743], [6.198, 5.283, 18.833], [0.303, 0.318, 14.457], [8.822, 8.64, 15.489], [1.494, 5.242, 15.032], [1.487, 1.018, 20.54], [3.905, 1.124, 17.392], [7.064, 7.497, 16.7], [4.016, 5.973, 17.22], [4.185, 7.994, 14.9], [7.957, 2.652, 15.237], [9.653, 6.54, 14.102]]}, "structure_after_r2SCAN": {"cell_angstrom": [10.5, 10.5, 30.0], "elements": "Si O O Si Si Si Si O O Si Si O Si O O O O O O Si O O Si O O O O Si O Si O Si O O O O O O Si O O O Si O Si O Si Si O Si O Si Si O O Si O O O O O O O Si O Si O O O O O O O O O O Hf O O O O O O Hf Hf O Hf Hf Hf Hf O Hf O O Hf Hf Hf O O O O O O Hf Hf O O O O O O O Hf O O Hf O O O O O Hf O Hf O O O O O O O Hf O Hf O Hf Hf O O O Hf O Hf Hf B B O O Lu O O O Lu O O O O O B Lu B O Lu O", "tags": "11100111110010101000110110011010100010101011100001110010100110110111010111121121121111111211121121112122112111212211122121112212122112112111221111111111111111111111", "positions_angstrom": [[10.558, 1.035, 12.998], [4.404, 4.77, 10.764], [4.004, 7.34, 10.434], [3.596, 3.694, 6.732], [5.059, 10.08, 8.552], [3.341, 7.923, 13.592], [8.376, 6.143, 13.47], [9.577, 10.398, 12.343], [9.511, 2.328, 13.031], [3.501, 6.03, 11.223], [6.963, 6.134, 8.32], [6.933, 4.547, 8.61], [9.836, 9.475, 10.973], [4.485, 0.013, 5.342], [3.649, 9.021, 12.423], [4.47, 0.942, 7.856], [1.382, 1.306, 12.121], [0.477, 1.61, 7.999], [4.698, 9.013, 7.404], [1.615, 8.083, 7.191], [3.764, 6.408, 12.838], [10.263, 5.854, 9.449], [4.222, 6.594, 6.685], [10.461, 4.214, 11.467], [8.088, 3.364, 10.853], [10.227, 4.294, 7.342], [6.672, 10.283, 8.719], [4.516, 8.725, 11.106], [2.235, 3.622, 12.838], [5.058, 1.201, 6.339], [8.298, 4.576, 13.048], [3.952, 9.093, 5.941], [10.218, 0.059, 9.85], [4.401, 7.62, 5.404], [2.312, 8.982, 5.982], [0.42, 6.954, 7.119], [0.281, 8.363, 11.568], [8.428, 6.353, 7.617], [4.297, 3.4, 9.851], [5.656, 6.439, 7.428], [8.021, 6.963, 12.124], [4.059, 3.789, 8.28], [2.75, 2.22, 12.168], [3.246, 2.444, 10.63], [7.198, 3.23, 9.519], [4.502, 2.638, 5.888], [7.608, 0.792, 7.82], [0.862, 3.185, 7.816], [8.03, 2.126, 8.691], [7.36, 7.834, 10.948], [7.484, 0.348, 19.037], [0.783, 4.9, 10.27], [9.959, 5.845, 7.858], [2.048, 3.235, 6.716], [8.418, 8.912, 10.447], [10.395, 0.1, 8.253], [6.886, 6.94, 9.702], [1.39, 3.783, 9.243], [3.802, 5.15, 6.084], [4.363, 9.852, 9.97], [3.944, 1.656, 13.089], [8.996, 0.065, 7.391], [3.924, 0.545, 15.844], [2.319, 3.841, 14.468], [0.916, 9.347, 7.992], [9.112, 3.613, 12.054], [5.745, 2.678, 9.951], [6.058, 8.566, 11.553], [6.688, 1.162, 6.504], [1.963, 5.773, 10.898], [2.917, 7.122, 7.6], [5.378, 6.214, 16.392], [6.814, 8.324, 20.636], [4.465, 2.513, 20.291], [1.753, 3.838, 19.99], [7.174, 0.276, 24.543], [4.908, 2.081, 14.803], [8.166, 0.592, 16.202], [9.104, 6.052, 22.903], [4.193, 5.079, 19.852], [5.077, 2.203, 17.123], [10.368, 4.012, 22.161], [3.868, 4.648, 17.408], [5.22, 3.564, 18.733], [10.131, 7.161, 18.762], [5.694, 8.152, 18.377], [1.71, 0.704, 16.104], [5.583, 6.71, 20.034], [0.49, 2.451, 21.011], [5.702, 5.852, 23.412], [9.53, 5.436, 19.89], [6.039, 2.386, 21.646], [3.48, 6.944, 17.595], [4.015, 9.444, 23.371], [2.429, 10.287, 19.048], [10.757, 5.938, 21.559], [8.041, 7.63, 22.196], [6.895, 3.138, 19.84], [1.876, 8.089, 14.123], [4.655, 10.449, 18.048], [7.086, 4.854, 24.386], [8.217, 2.926, 17.322], [0.806, 7.553, 22.666], [5.934, 9.895, 23.352], [2.286, 5.335, 18.77], [9.529, 7.721, 20.737], [7.848, 2.719, 22.453], [6.658, 6.034, 21.607], [0.293, 0.687, 17.428], [4.132, 7.486, 21.114], [2.426, 2.515, 22.287], [2.84, 1.443, 17.785], [3.178, 0.587, 22.115], [6.5, 7.923, 23.523], [0.768, 9.247, 19.605], [5.986, 9.856, 19.675], [6.364, 9.42, 16.09], [6.82, 0.308, 21.735], [5.06, 4.139, 22.389], [2.455, 9.423, 17.08], [3.948, 6.584, 23.914], [3.276, 4.058, 21.487], [7.266, 6.431, 14.596], [8.942, 1.173, 18.05], [8.983, 9.31, 22.814], [10.327, 0.844, 22.258], [9.661, 4.03, 15.347], [9.339, 2.439, 24.492], [1.344, 6.735, 19.774], [2.275, 5.678, 21.88], [4.895, 1.33, 22.939], [8.337, 4.304, 18.803], [1.843, 2.498, 15.223], [8.616, 0.968, 23.373], [4.02, 10.187, 20.474], [10.654, 9.332, 21.594], [8.741, 4.095, 23.588], [9.607, 2.51, 19.527], [0.719, 5.252, 17.672], [6.518, 0.867, 14.643], [2.898, 7.711, 22.67], [1.893, 9.642, 22.419], [4.343, 8.802, 16.721], [10.504, 5.63, 15.838], [7.011, 0.052, 15.66], [9.624, 8.462, 16.611], [8.91, 8.654, 17.799], [3.92, 3.926, 14.728], [5.338, 5.474, 14.42], [0.27, 7.705, 16.751], [6.341, 3.57, 14.712], [8.764, 5.99, 17.425], [10.466, 8.592, 13.701], [6.485, 5.278, 18.678], [0.442, 0.317, 14.407], [8.998, 8.598, 15.425], [1.722, 5.228, 14.953], [1.782, 1.018, 20.418], [4.161, 1.099, 17.268], [7.281, 7.44, 16.66], [4.252, 5.927, 17.107], [4.371, 7.95, 14.817], [8.162, 2.647, 15.158], [9.843, 6.527, 13.98]]}, "run_times": ["melt and quench of 2 cells with the learned potential PET-MAD, 64 runs (164 atoms): 3,859 to 5,714 s each on 4 vCPUs (AMD EPYC, Intel Xeon).", "r²SCAN relaxation, 127 runs (164 atoms): 118 to 786 s each on 16 vCPUs (AMD EPYC, Intel Xeon).", "HSE06 single point, 4 runs (164 atoms): 453 to 815 s each on 16 vCPUs (AMD EPYC, Intel Xeon)."]}